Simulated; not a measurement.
{"formula": "K3NaSi4", "space_group": "P2_1/c", "property": "relaxed structure and formation energy", "method": {"name": "r²SCAN", "program": "dft", "known_error": "On alloys and other crystals with few anions or none in our tests, it missed measured formation enthalpies by 0.05 eV per atom and volumes by 1.5% on average. Its competing phases and elements may have used one too. Put on one zero, their energies agreed within 0.13 meV per atom in nine of ten, but about one magnetic run in fifty ended in another state."}, "notes": ["A learned potential took the relaxation's first steps, and DFT finished it. No distortion of lower symmetry was looked for, except any that an order of spins or orbitals brings, so the crystal may be unstable against one.", "The hull is built from a list of measured and predicted phases of these elements, in the same method. Most of those were relaxed by a learned potential and then loosely by DFT, which in a few left the potential's cell as it was.", "A label such as K1 counts that element's sites, in the structure's order.", "The formation energy is relative to bcc K, bcc Na and diamond Si.", "Our list of phases has no other structure of this formula, so none was compared.", "The gap in r²SCAN is typically 20 to 30% too narrow, by our tests."], "values": {"formation_energy_eV_per_atom": -0.134, "energy_above_hull_meV_per_atom": 0, "cohesive_energy_eV_per_atom": 2.92, "band_gap_eV": 1.5, "gap_is_direct": false, "least_direct_gap_eV": 1.65, "density_g_per_cm3": 1.71, "volume_Å3_per_atom": 30.7, "magnetic_order": "none", "dimensions_of_bonding": 3, "is_polar": false, "nearest_neighbours_Å": {"Si–Si": 2.38, "Na–Si": 3.0, "K–Si": 3.33}, "neighbours": {"K1": "7 Si at 3.34 to 3.91 Å, 2 Na at 3.66 and 4.04 Å and 2 K at 3.82 and 4.12 Å [1 more Si at 4.65 Å]", "K2": "6 Si at 3.33 to 3.72 Å, 3 K (1 at 3.61, 1 at 3.72 and 1 at 4.12 Å) and 2 Na at 3.86 and 4.11 Å", "K3": "7 Si at 3.37 to 3.64 Å, 1 Na at 3.53 Å and 4 K at 3.61 to 4.13 Å [1 more Si at 4.32 Å]", "Na": "5 Si at 3.00 to 3.14 Å and 5 K at 3.53 to 4.11 Å [1 more Si at 4.06 Å]", "Si1": "3 Si (1 at 2.38 and 2 at 2.41 Å), 1 Na at 3.04 Å and 4 K at 3.33 to 3.49 Å", "Si2 and Si3": "3 Si at 2.40 to 2.45 Å, 1 Na at 3.03 to 3.11 Å and 6 K at 3.43 to 3.72 Å", "Si4": "3 Si (1 at 2.38, 1 at 2.40 and 1 at 2.45 Å), 2 Na at 3.00 and 3.14 Å and 4 K at 3.33 to 3.91 Å [1 more K at 4.50 Å]"}, "lowest_mixture_of_other_formulas": [{"formula": "KSi", "space_group": "P-43n", "share_of_atoms": 0.75, "formation_energy_eV_per_atom": -0.142, "structure_is_from": "the Materials Project"}, {"formula": "NaSi", "space_group": "C2/c", "share_of_atoms": 0.25, "formation_energy_eV_per_atom": -0.069, "structure_is_from": "the Materials Project"}], "energy_above_that_mixture_meV_per_atom": -10}, "structure": {"cell": {"a": 6.713, "b": 13.811, "c": 11.6, "beta": 114.02}, "sites": [["K", "4e", 0.1264, 0.1432, 0.0697], ["K", "4e", 0.2662, 0.5234, 0.2355], ["K", "4e", 0.2851, 0.1131, 0.4749], ["Na", "4e", 0.4327, 0.7162, 0.6284], ["Si", "4e", 0.0756, 0.1929, 0.7681], ["Si", "4e", 0.1529, 0.6289, 0.9366], ["Si", "4e", 0.2199, 0.5847, 0.7549], ["Si", "4e", 0.2895, 0.7499, 0.8384]], "relaxed_in": "r²SCAN", "before_relaxation": {"source": "a calculated one from the Materials Cloud three-dimensional crystals database, as copied in the data set Massive Atomic Diversity", "space_group": "P2_1/c", "cell": {"a": 6.669, "b": 13.663, "c": 11.477, "beta": 113.96}, "sites": [["K", "4e", 0.1265, 0.143, 0.0702], ["K", "4e", 0.2666, 0.5238, 0.2369], ["K", "4e", 0.2866, 0.1132, 0.4749], ["Na", "4e", 0.4321, 0.7151, 0.6283], ["Si", "4e", 0.077, 0.193, 0.7694], ["Si", "4e", 0.1506, 0.6278, 0.9385], ["Si", "4e", 0.2204, 0.5822, 0.7552], ["Si", "4e", 0.2915, 0.7499, 0.8393]]}}, "notes_on_the_results": {"notes": ["The relaxed crystal is itself among the listed phases, one from OQMD.", "No moments survive from a start with parallel spins.", "The band gap is indirect, from the zone-boundary point k = (0.5, 0, 0) to a point near k = (0.06, 0, −0.28). The least direct gap lies at a point near k = (0.5, 0.25, 0). Here k is in the reciprocal axes of the conventional cell."]}, "run_times": {"relaxation_and_ground_state": ["The learned potential PET-MAD, first guess at the structure, which DFT may not use (32 atoms): 10 s on 4 vCPUs (Intel Xeon).", "r²SCAN single point, 2 runs (32 atoms): 19 s (48 k-points) and 20 s (12 k-points, spin-polarised) on 16 vCPUs (AMD EPYC).", "r²SCAN relaxation (32 atoms, 12 k-points, 5 steps): 15 s on 16 vCPUs (AMD EPYC).", "r²SCAN single point with band energies, 4 runs (32 atoms, 12 k-points): from 11 s (bands at 10 k-points) to 46 s (bands at 48 k-points) on 16 vCPUs (AMD EPYC), summing to 86 s.", "Together these used 38 vCPU-minutes."]}}